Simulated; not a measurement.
{"formula": "Ca5GeBi2", "space_group": "Pnma", "property": "effective masses", "method": {"name": "r²SCAN+rVV10 without spin–orbit coupling or phonons, as the bare bands' conductivity masses, averaged over each edge's carriers at 300 K", "program": "The DFT code and BoltzTraP2 26.3.1", "known_error": "Without spin–orbit coupling, masses in compounds of Tl, Pb, Bi, Po or At can be far off, and in our tests on two lead chalcogenides were about four times the measured ones or more."}, "notes": ["A carrier's mass is the harmonic mean over directions.", "The distance to the next band is the least at one k-point, among the states within 0.1 eV of the edge.", "Spin–orbit coupling on its heavy atoms can change the masses markedly.", "Coordinates of k are in the reciprocal axes of the conventional cell.", "The remaining notes are on the crystal's structure and ground state.", "Without spin–orbit coupling, the gap in r²SCAN+rVV10 of a compound of Pb, Bi or Po can be far wider than the real one, as it is in PbTe and Bi₂Te₃.", "With spin–orbit coupling a gap in r²SCAN+rVV10 is usually too narrow, so it needn't be nearer the real one than the gap without."], "caution": "The crystal's structure or ground state is in some doubt; see the notes after the results.", "values": {"electron_mass_mₑ": 0.74, "electron_masses_by_direction_mₑ": {"along b": 0.47, "along a": 0.81, "along c": 1.5}, "electron_density_of_states_mass_mₑ": 0.87, "effective_density_of_conduction_states_at_300_K_per_cm3": 2e+19, "conduction_bottom_at": "near k = (0, 0, 0.07)", "distance_to_the_next_conduction_band_eV": 0.06, "hole_mass_mₑ": 0.55, "hole_masses_by_direction_mₑ": {"along a": 0.24, "along c": 1.1, "along b": 3.0}, "hole_density_of_states_mass_mₑ": 1.1, "effective_density_of_valence_states_at_300_K_per_cm3": 3e+19, "valence_top_at": "Γ", "distance_to_the_next_valence_band_eV": 0.1}, "structure": {"cell": {"a": 12.943, "b": 9.47, "c": 8.077}, "sites": [["Ca", "4c", 0.0005, 0.25, 0.0554], ["Ca", "4c", 0.1925, 0.25, 0.6516], ["Ca", "4c", 0.2854, 0.25, 0.176], ["Ca", "8d", 0.0802, 0.526, 0.3321], ["Ge", "4c", 0.0061, 0.25, 0.4462], ["Bi", "8d", 0.1691, 0.0054, 0.9507]], "relaxed_in": "r²SCAN+rVV10", "starting_structure": "a guess, made by putting other elements into another crystal's structure, and relaxing or resizing it with learned potentials"}, "ground_state": {"method": "r²SCAN+rVV10", "program": "dft", "energy_above_hull_meV_per_atom": 0, "magnetic_order": "none"}, "notes_on_the_results": {"notes": ["The remaining notes are on the crystal's structure and ground state.", "The ground state's band edges weren't searched for again with spin–orbit coupling, so its gap with that may be too wide."]}, "run_times": {"this_property": ["r²SCAN+rVV10 single point with band energies, 7 runs (32 atoms, 24 k-points): from 17 s (bands at 2 k-points) to 2.9 min (bands at 320 k-points) on 16 vCPUs (AMD EPYC), summing to 11 min.", "BoltzTraP2, band interpolation and Boltzmann transport (32 atoms, 7 bands, 557 irreducible k-points): 6 s on 4 vCPUs (Intel Xeon).", "Together these used 3.1 vCPU-hours."]}}